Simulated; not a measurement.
{"formula": "Mg2Ni3Si2", "space_group": "Pmma", "property": "optical response and colour of a metal", "method": {"name": "r²SCAN", "program": "dft", "known_error": "In our tests on 21 metals, its reflectance near 633 nm missed the measured one by 4 percentage points in the median, but by 19 to 28 in copper, TiN and AuAl₂, and in an earlier test by 38 in VN."}, "notes": ["The spectrum is that of independent particles, without local fields or spin–orbit coupling. The free electrons' damping isn't calculated, but taken as 0.1 eV. The transitions between bands are smeared by 0.1 eV, and their lifetimes, which would smooth peaks and dips, are left out.", "A reflectance is a flat surface's at normal incidence, and the colour is that of its mirror reflection in daylight. They and ε are means over polarisations. The film is free-standing and has that mean ε, and the sunlight is AM1.5G. The sphere is far smaller than the wavelength, and a value for a range is a mean over photon energy. The dip is the lowest clear local minimum from 390 to 750 nm, and its place is only rough.", "The lowest plasmon is taken as the first energy at which ε₁ rises through zero with an ε₂ under 2, or under 5 if that zero is sharp. The strongest peak of energy loss can lie far higher. Over 8 eV ε₁ often grazes zero, so the plasmon can be many eV wide, and another zero could have counted. Its energy hasn't been tested against measurement."], "values": {"unscreened_plasma_energy_of_free_electrons_eV": 3.52, "least_unscreened_plasma_energy_over_polarisations_eV": 2.62, "polarisation_of_plasmon_and_onset": "along b", "lowest_plasmon_eV": 17.48, "interband_onset_eV": null, "reflectance_percent": {"450 nm": 47, "550 nm": 56, "633 nm": 60, "650 nm": 61}, "permittivity_at_633_nm": {"ε1": -7.1, "ε2": 19}, "dip_in_reflectance": {"wavelength_nm": 400, "reflectance_percent": 40}, "interband_ε2": {"0.5 eV": 54, "0.75 eV": 38, "1 eV": 32, "1.25 eV": 28, "1.5 eV": 32, "2 eV": 18, "3 eV": 9.1, "5 eV": 6.7}, "plasmonic_quality_−ε1/ε2_at_633_nm": 0.38, "colour_CIELAB": {"L*": 80, "a*": 1, "b*": 9, "C*": 9}, "sunlight_absorbed_by_an_opaque_piece_percent": 41, "daylight_through_a_10_nm_film_percent": 29, "width_of_hyperbolic_range_eV": 0.0, "absorption_of_a_small_sphere_in_water_um2_per_um3": {"400 to 700 nm": 21, "700 to 1350 nm": 4.6}, "mean_interband_ε2_from_800_to_2500_nm": 35}, "structure": {"cell": {"a": 8.411, "b": 3.81, "c": 6.165}, "sites": [["Mg", "2a", 0, 0, 0], ["Mg", "2f", 0.25, 0.5, 0.3706], ["Ni", "2e", 0.25, 0, 0.7193], ["Ni", "4j", 0.0552, 0.5, 0.6867], ["Si", "2c", 0, 0, 0.5], ["Si", "2f", 0.25, 0.5, 0.9387]], "relaxed_in": "r²SCAN", "starting_structure": "a guess, made by putting other elements into a structure that a learned potential had relaxed, and scaling its cell"}, "ground_state": {"method": "r²SCAN", "program": "dft", "energy_above_hull_meV_per_atom": 60, "magnetic_order": "none"}, "notes_on_the_results": {"notes": ["The free electrons' plasma energy is 3.52 eV (3.6 along a, 4.1 along b and 2.6 along c). The plasmon is given for light polarised along b, where the crystal conducts best. That polarisation's ε₁ first rises through zero at 2.86 eV, but with an ε₂ of 8.8 that is too damped to count as a plasmon. The lowest zero that is sharp, or has little loss, is the plasmon at 17.48 eV.", "For light polarised along b, the ε₂ of the transitions between bands is already over 1 at 0.3 eV, the lowest energy that is looked at, so no onset is given. A clear window, in which it stays under 1 just above the plasmon, is looked for only where the plasmon lies under 5 eV.", "At 633 nm, by axis, ε is −7.9 + 20i along a, −4.0 + 14i along b and −9.5 + 24i along c. Depending on the polarisation, it reflects 62% along a, 54% along b and 65% along c, a contrast of 11 points.", "The absorption of a small sphere of it in water has no strong, clear peak between 0.5 and 5 eV, but rises to 69 μm² per μm³ by 5 eV. The sphere's plasmon needs ε₁ near −3.5 and a small ε₂.", "From 0.51 eV to 1.57 eV, ε₁ is negative for one polarisation and positive for another, and that is the widest of several such stretches. But to count as hyperbolic it has to be larger in size than ε₂ in both, and no such range is 0.05 eV wide. Within that stretch it comes nearest at 1.20 eV, where ε is 14 + 27i along a, −19 + 25i along b and 12 + 33i along c."]}, "run_times": {"this_property": ["r²SCAN single point with independent-particle optics (14 atoms, 320 k-points, 160-point k-mesh for the optics, 176 bands, k·p interpolation between the k-points): 2.4 min on 4 vCPUs (AMD EPYC)."]}}